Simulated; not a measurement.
{"formula": "MgPd2Cu", "space_group": "Fm-3m", "property": "relaxed structure and formation energy", "method": {"name": "r²SCAN", "program": "dft", "known_error": "On alloys and other crystals with few anions or none in our tests, it missed measured formation enthalpies by 0.05 eV per atom and volumes by 1.5% on average. Its competing phases and elements may have used one too. Put on one zero, their energies agreed within 0.13 meV per atom in nine of ten, but about one magnetic run in fifty ended in another state."}, "notes": ["A learned potential took the relaxation's first steps, and DFT finished it. No distortion of lower symmetry was looked for, except any that an order of spins or orbitals brings, so the crystal may be unstable against one.", "The hull is built from a list of measured and predicted phases of these elements, in the same method. Most of those were relaxed by a learned potential and then loosely by DFT, which in a few left the potential's cell as it was.", "In our tests the cohesive energies of 22 transition metals missed by 0.4 eV per atom on average, and a compound carries its elements' errors in proportion.", "The states at the Fermi level are averaged over about 0.1 eV.", "Our list of phases has no other structure of this formula, so none was compared."], "structure": {"cell": {"a": 6.104}, "sites": [["Mg", "4a", 0, 0, 0], ["Pd", "8c", 0.25, 0.25, 0.25], ["Cu", "4b", 0.5, 0.5, 0.5]], "relaxed_in": "r²SCAN", "before_relaxation": {"source": "a calculated one from the Open Quantum Materials Database", "space_group": "Fm-3m", "cell": {"a": 6.162}, "sites": [["Mg", "4a", 0, 0, 0], ["Pd", "8c", 0.25, 0.25, 0.25], ["Cu", "4b", 0.5, 0.5, 0.5]]}}, "values": {"formation_energy_eV_per_atom": -0.477, "energy_above_hull_meV_per_atom": 0, "cohesive_energy_eV_per_atom": 3.93, "band_gap_eV": 0.0, "states_at_fermi_level_per_eV_per_atom": 0.17, "unenhanced_sommerfeld_coefficient_mJ_per_K2_per_mol_of_atoms": 0.4, "density_g_per_cm3": 8.78, "volume_Å3_per_atom": 14.22, "magnetic_order": "none", "dimensions_of_bonding": 3, "is_polar": false, "nearest_neighbours_Å": {"Mg–Pd": 2.64, "Pd–Cu": 2.64}, "neighbours": {"Mg": "8 Pd at 2.64 Å and 6 Cu at 3.05 Å", "Pd": "4 Cu at 2.64 Å, 4 Mg at 2.64 Å and 6 Pd at 3.05 Å", "Cu": "8 Pd at 2.64 Å and 6 Mg at 3.05 Å"}, "lowest_mixture_of_other_formulas": [{"formula": "Mg2Pd3Cu", "space_group": "P-3m1", "share_of_atoms": 0.5, "formation_energy_eV_per_atom": -0.56, "structure_is_from": "Alexandria"}, {"formula": "MgPd3Cu2", "space_group": "P-3m1", "share_of_atoms": 0.5, "formation_energy_eV_per_atom": -0.376, "structure_is_from": "OQMD"}], "energy_above_that_mixture_meV_per_atom": -9}, "notes_on_the_results": {"notes": ["The formation energy is relative to hcp Mg, fcc Pd (ferromagnetic in r²SCAN, unlike the real metal; the moments lower it by about 10 meV per atom) and fcc Cu.", "The relaxed crystal is itself among the listed phases, one built by analogy with a form of MgPd₂Au.", "No lower state came from starting with parallel spins."]}, "run_times": {"relaxation_and_ground_state": ["The learned potential PET-MAD, first guess at the structure, which DFT may not use (4 atoms): 10 s on 4 vCPUs (Intel Xeon).", "r²SCAN single point, 4 runs (4 atoms): from 5 s (8×8×8 k-mesh, light settings) to 7 s (8×8×8 k-mesh, spin-polarised, light settings) on 4 vCPUs (AMD EPYC), summing to 25 s.", "r²SCAN relaxation, 2 runs (4 atoms): 7 s (9×9×9 k-mesh, 5 steps) and 10 s (16×16×16 k-mesh, 4 steps) on 4 vCPUs (AMD EPYC).", "r²SCAN single point with band energies (4 atoms, 9×9×9 k-mesh, bands at 132 k-points): 7 s on 4 vCPUs (AMD EPYC).", "Together these used 3.9 vCPU-minutes."]}}